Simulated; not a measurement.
{"formula": "C2H3CuN4", "space_group": "P2_1/c", "property": "band gap", "method": {"name": "HSE06, without phonons or spin–orbit coupling, but for the values that name the coupling", "program": "dft", "known_error": "In our tests on 80 compounds of Cu or Ag, HSE06 missed the measured gap by 0.35 eV on average, and was usually too narrow."}, "notes": ["HSE06's band edges were sought on its k-mesh, at points where the ground state's bands lie at or near their edges, and where its own levels pointed to a narrower gap. So a place that symmetry doesn't fix is usually taken from those bands, and is only rough.", "Coordinates of k are in the reciprocal axes of the conventional cell."], "structure": {"cell": {"a": 3.427, "b": 10.279, "c": 10.35, "beta": 97.38}, "sites": [["Cu", "4e", 0.1331, 0.1153, 0.3918], ["C", "4e", 0.0484, 0.1209, 0.7762], ["C", "4e", 0.2535, 0.2462, 0.1451], ["N", "4e", 0.0335, 0.0582, 0.6642], ["N", "4e", 0.1651, 0.1457, 0.5772], ["N", "4e", 0.1814, 0.2445, 0.7701], ["N", "4e", 0.3865, 0.134, 0.0929], ["H", "4e", 0.0371, 0.5771, 0.6368], ["H", "4e", 0.472, 0.6529, 0.4853], ["H", "4e", 0.4399, 0.5819, 0.3387]], "relaxed_in": "r²SCAN+rVV10", "starting_structure": "a measured one from the Crystallography Open Database"}, "values": {"band_gap_eV": 3.84, "gap_type": "indirect", "valence_top_at": "Γ", "conduction_bottom_at": "near k = (0.49, 0, −0.61)", "least_direct_gap_eV": 3.88, "least_direct_gap_at": "near k = (0.49, 0, 0.13)", "band_gap_with_spin_orbit_eV": 3.82}, "ground_state": {"method": "r²SCAN+rVV10", "program": "dft", "energy_above_hull_meV_per_atom": 147, "band_gap_eV": 2.39, "magnetic_order": "none"}, "notes_on_the_results": {"notes": ["The gap with spin–orbit coupling is HSE06's, less the 0.02 eV that the coupling takes from the gap in r²SCAN on this structure.", "The remaining notes are on the crystal's structure and ground state.", "Its volume ends 7% smaller than in the measured structure from which it began. The calculation leaves out thermal and zero-point expansion."]}, "run_times": {"this_property": ["HSE06 single point with band energies (40 atoms, 28 k-points, bands at 10 k-points): 53 s on 16 vCPUs (AMD EPYC).", "r²SCAN single point (40 atoms, 28 k-points): 16 s on 4 vCPUs (AMD EPYC).", "r²SCAN single point (40 atoms, 108 k-points): 14 s on 16 vCPUs (AMD EPYC).", "r²SCAN single point with band energies, 4 runs (40 atoms, 28 k-points): from 9 s (bands at 15 k-points) to 16 s (bands at 72 k-points) on 16 vCPUs (AMD EPYC), summing to 46 s.", "r²SCAN+SOC single point with band energies (40 atoms, 28 k-points, with a search for the band edges over many further k-points): 27 s on 16 vCPUs (AMD EPYC).", "Together these used 38 vCPU-minutes.", "Of these, the runs added for a study of the band edges with spin–orbit coupling (methods run: r²SCAN, r²SCAN+SOC) used 24 vCPU-minutes.", "A calculation may also rest on runs that weren't added for it."]}}